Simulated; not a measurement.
{"formula": "NiCr2GeO6", "space_group": "R3", "property": "magnetic ground state among collinear orders", "method": {"name": "r²SCAN+U (U = 2.4 eV on Ni and 1 eV on Cr)", "program": "dft", "known_error": "On oxides and halides with a U in our tests, it told rightly whether a magnet has a net moment or is an antiferromagnet in 158 of 184, missed measured ordered moments by 0.3 μB on average, and gave an order to 10 of 11 that really have none. Its competing phases and elements may have used one too. Put on one zero, their energies agreed within 0.13 meV per atom in nine of ten, but about one magnetic run in fifty ended in another state."}, "notes": ["The moments are spins alone, and a site's is that within a sphere whose radius is about 0.4 of its atom's shortest bond.", "A label such as Cr1 counts that element's sites, in the structure's order.", "In our tests on oxides, the gap in r²SCAN with a U missed measured ones by 0.5 eV on average, and was about as often too wide as too narrow."], "caution": "Some of these results are doubtful; see the notes after them.", "values": {"magnetic_order": "ferrimagnetic", "kind_of_order_is_decided_in_this_method": true, "net_moment_μB_per_formula_unit": 4.0, "magnetisation_T": 0.48, "site_moments_μB": {"Ni": -1.66, "Cr1": 2.42, "Cr2": 2.49, "O1": -0.03, "O2": -0.05}, "list_of_orders": [{"order": "the ground state's order (spins opposed in all of the Cr1–Ni pairs at 2.73 Å, all of the Cr2–Ni pairs at 2.92 Å, all of the Cr1–Ni pairs at 3.39 Å and none of the Cr1–Cr2 pairs at 3.67 Å)", "energy_meV_per_magnetic_atom": -21}, {"order": "spins opposed in none of the Cr1–Ni pairs at 2.73 Å, all of the Cr2–Ni pairs at 2.92 Å, all of the Cr1–Ni pairs at 3.39 Å and none of the Cr1–Cr2 pairs at 3.67 Å", "energy_meV_per_magnetic_atom": -12.1}, {"order": "spins opposed in none of the Cr1–Ni pairs at 2.73 Å, none of the Cr2–Ni pairs at 2.92 Å, all of the Cr1–Ni pairs at 3.39 Å and all of the Cr1–Cr2 pairs at 3.67 Å", "energy_meV_per_magnetic_atom": -10.5}, {"order": "parallel spins", "energy_meV_per_magnetic_atom": 0}]}, "structure": {"cell": {"a": 4.976, "c": 13.542}, "sites": [["Ni", "3a", 0, 0, 0], ["Cr", "3a", 0, 0, 0.2026], ["Cr", "3a", 0, 0, 0.704], ["Ge", "3a", 0, 0, 0.505], ["O", "9b", 0.0104, 0.357, 0.7755], ["O", "9b", 0.045, 0.6753, 0.2689]], "relaxed_in": "r²SCAN+U (U = 2.4 eV on Ni and 1 eV on Cr)", "starting_structure": "a calculated one from the Alexandria database"}, "ground_state": {"method": "r²SCAN+U", "program": "dft", "energy_above_hull_meV_per_atom": 25}, "notes_on_the_results": {"notes": ["By their coarse meshes of k-points, the list's energies can be several meV off.", "Spins are opposed in all of the Cr1–Ni pairs at 2.74 Å and in all of the Cr2–Ni pairs at 2.92 Å.", "This is the lowest state found from 17 collinear starts. The list's distances and energies, per Ni or Cr atom, are from rougher runs with fewer k-points, on the structure relaxed from parallel spins. With the two compared states relaxed and with the full k-points, this state lies 22 meV per Ni or Cr atom below parallel spins. The list leaves out further states, from −8.9 up."]}}